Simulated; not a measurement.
{"formula": "CsZnBr3", "space_group": "C2/m", "property": "refractive index and optical absorption", "method": {"name": "r²SCAN+rVV10 by independent particles, moved to HSE06's gap, without excitons, local fields, phonons or spin–orbit coupling", "program": "dft", "known_error": "In our tests on 54 crystals with direct gaps over 1.2 eV, it missed the refractive index measured below the gap by 3% on average, while Abbe numbers were about a quarter too high, and absorption near the edge was often only half the measured."}, "notes": ["The onsets rest on HSE06's gap, which is too narrow in such halides, and leave out excitons, which lower a real edge and so take back part of that error. In our tests on five, that gap lay from 1.5 eV under the measured edge of absorption to 0.3 above it.", "The remaining notes are on the crystal's structure and ground state.", "The gap of a halide in r²SCAN+rVV10 is typically 25 to 35% too narrow, by our tests."], "caution": "Some of these results are doubtful; see the notes after them.", "structure": {"cell": {"a": 11.791, "b": 10.12, "c": 5.748, "beta": 90.12}, "sites": [["Cs", "4i", 0.1777, 0, 0.7397], ["Zn", "4g", 0, 0.3379, 0], ["Br", "4i", 0.3912, 0, 0.2294], ["Br", "8j", 0.1194, 0.2111, 0.2426]], "relaxed_in": "r²SCAN+rVV10", "starting_structure": "a calculated one from the Open Quantum Materials Database"}, "values": {"refractive_index_at_long_wavelengths": 1.77, "electronic_permittivity": 3.15, "refractive_index_at_589_nm": 1.81, "refractive_index_at_589_nm_by_polarisation": {"at 42° from a": 1.78, "along b": 1.82, "at 42° from c": 1.82}, "birefringence_at_long_wavelengths": 0.039, "birefringence_at_589_nm": 0.043, "abbe_number": 34, "onset_of_direct_absorption_at_1_per_μm_eV": 5.07, "onset_above_band_gap_eV": 0.09, "onset_of_direct_absorption_at_10_per_μm_eV": 5.76, "direct_absorption_at_589_nm_per_μm": 0, "efficiency_of_an_ideal_solar_cell_0.5_μm_thick_by_direct_absorption_percent": 0.0}, "ground_state": {"method": "r²SCAN+rVV10", "program": "dft", "energy_above_hull_meV_per_atom": 0, "magnetic_order": "none"}, "notes_on_the_results": {"notes": ["Every transition is moved up by 0.71 eV, which makes the least direct gap 4.97 eV, as in HSE06. That is also its band gap.", "The transition across r²SCAN+rVV10's least direct gap, at Γ, is allowed: its Kane energy 2|p|²/m is 2.29 eV, as a mean over polarisations.", "Some polarisation reaches 1 per μm at 4.99 eV, and at 5.24 eV all of them do, a spread of 0.25 eV. The first polarisation lies at 19° from a and the last at 17° from c, 88° apart.", "Up to 12 eV, the mean ε₂, smoothed by 0.1 eV, has peaks of 2.4 at 6.4 eV and 4.8 at 8.3 eV.", "Spin–orbit coupling, which is left out, narrows the least direct gap by 0.11 eV, and may move the onsets by as much.", "The remaining notes are on the crystal's structure and ground state.", "Learned potentials relaxed some other structures of this formula and put them higher, and DFT didn't calculate them, so one may still be lower."]}, "run_times": {"this_property": ["HSE06 single point with band energies (10 atoms, 16 k-points, bands at 1 k-point): 19 s on 16 vCPUs (Intel Xeon).", "r²SCAN+rVV10 single point with independent-particle optics (10 atoms, 54 k-points, 101 bands, k·p interpolation between the k-points): 55 s on 4 vCPUs (Intel Xeon).", "r²SCAN+rVV10 single point with independent-particle optics (10 atoms, 54 k-points, 1 k-point for the optics, 28 empty bands): 31 s on 4 vCPUs (Intel Xeon).", "Together these used 11 vCPU-minutes."]}}